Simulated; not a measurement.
{"formula": "Zn2GaPN4", "space_group": "I-4", "property": "point defect", "of": {"defect": "Zn on Ga's site"}, "method": {"name": "HSE06 supercell at one k-point, with the atoms held where r²SCAN left them after a search in PBEsol, and corrected for its size", "program": "VASP 6.6.1, with our DFT code for the band gap and the permittivities, and pydefect 0.10.1 for the correction", "known_error": "This sort of defect wasn't checked systematically, but donors' levels deeper than 0.1 eV were 0.3 eV from measured ones on average, and anion vacancies' 0.5 eV."}, "notes": ["Charges from +3 to −1 were calculated, in a supercell of 80 atoms whose images lie 9.6 Å apart. There, at one mean-value k-point, away from Γ, VASP relaxed 14 defect structures with PBEsol, and then, with r²SCAN, the best at each charge that the defect held. A relaxation stops, often at its first step in the second functional, once it is predicted to gain under 4 meV more in the first or 8 meV in the second, and that gain is counted. One that runs out of steps may have up to 50 meV left. The size correction (after Kumagai and Oba) uses a static permittivity of 9.9 to 10.0 by axis.", "Each charge's spin was chosen in PBEsol, at a k-point that splits degenerate levels, so a higher one may be the true one. Only the nearest neighbours are listed, so longer bonds may be left out.", "The remaining notes are on the crystal's structure and ground state.", "The gap in r²SCAN is typically 20 to 30% too narrow, by our tests."], "caution": "Some of these results are doubtful; see the notes after them.", "structure": {"cell": {"a": 4.471, "c": 8.479}, "sites": [["Zn", "2a", 0, 0, 0], ["Zn", "2c", 0, 0.5, 0.25], ["Ga", "2b", 0, 0, 0.5], ["P", "2d", 0, 0.5, 0.75], ["N", "8g", 0.2047, 0.7216, 0.6363]], "relaxed_in": "r²SCAN", "starting_structure": "a calculated one from the Alexandria database"}, "values": {"host_band_gap_eV": 3.88, "stable_charges": [0, -1], "transition_levels": [{"charges": "0/-1", "above_valence_band_eV": null, "below_conduction_band_eV": null}]}, "ground_state": {"method": "r²SCAN", "program": "our DFT code", "energy_above_hull_meV_per_atom": 12, "magnetic_order": "none"}, "notes_on_the_results": {"notes": ["VASP then ran HSE06 on three of the defect's structures and on the perfect cell, with the atoms held. Those are the states that were stable in r²SCAN or might become so, and the hybrid hasn't tested any other charge. The valence-band top is the perfect cell's highest level, moved by r²SCAN's step from its k-point to the true top, and the gap of 3.9 eV is HSE06's by our DFT code.", "A carrier is widely spread in the hybrid. In so small a cell its exchange with itself and the size correction then make its level too deep, so that isn't settled. In our tests such acceptors came out 0.15 to 0.35 eV deeper than measured.", "A charge of +1 isn't counted, since its last carriers are probably the band's own, which only so small a cell holds near the defect.", "As the Fermi level rises through the gap, the defect's charge seems to go from +1 to 0, then −1. (+1/0) isn't settled, and came out 0.02 eV above the valence-band top and 3.86 eV below the conduction-band bottom. (0/−1) isn't settled, and came out 0.38 eV above the valence-band top and 3.50 eV below the conduction-band bottom.", "Counting from the valence-band top, the study from r²SCAN's energies, in the same gap, has (0/−1) not settled.", "At a charge of −1, it has 4 N at 2.00 Å, where Ga had 4 N at 1.93 Å. At a charge of 0, with one unpaired electron and 38% of the atoms' spin on two N, it has 4 N at 2.00 Å, where Ga had 4 N at 1.93 Å. At a charge of +1, with two unpaired electrons and 39% of the atoms' spin on four N, it has 4 N at 2.00 Å, where Ga had 4 N at 1.93 Å.", "At a charge of +1 and 0 a carrier has a wide orbital, which in so small a cell gains up to 0.15 eV too much by exchange with itself, so it may be bound that much less. At a charge of 0 the structure wasn't relaxed in the hybrid, and may spread the hole too far in so polar a crystal, so its level may be deeper.", "HSE06 often makes so wide a gap too narrow, by a few tenths of an eV or, in the widest, by over 2 eV, so levels may lie further from one edge or both than is given, and one just inside the true gap may be missed.", "The remaining notes are on the crystal's structure and ground state.", "The crystal lies 12 meV per atom above another structure of this formula, one from our own calculations in space group Pc."]}, "run_times": {"this_property": ["Our DFT code, r²SCAN single point (8 atoms, 5×5×5 k-mesh): 6 s on 4 vCPUs (AMD EPYC).", "Our DFT code, HSE06 single point with band energies (8 atoms, 5×5×5 k-mesh, bands at 3 k-points): 32 s on 16 vCPUs (AMD EPYC).", "Our DFT code, r²SCAN single point with band energies (8 atoms, 245 k-points, bands at 4 k-points): 9 s on 4 vCPUs (AMD EPYC).", "Our DFT code, r²SCAN DFPT Γ-point phonons, permittivity and Born charges with their ground state (8 atoms, 5×5×5 k-mesh, further k-points of its own for the field's response): 9 s on 16 vCPUs (AMD EPYC).", "pydefect, finite-size charge corrections, 24 runs: 2 to 3 s each on 4 vCPUs (AMD EPYC), summing to 64 s.", "Its runs, timed or not, include those on the perfect crystal, and the semilocal search for the defect's structures."]}}